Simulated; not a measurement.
{"formula": "C13H11CuN3O2S", "space_group": "P-1", "property": "effective masses", "method": {"name": "r²SCAN+rVV10 without spin–orbit coupling or phonons, as the bare bands' conductivity masses, averaged over each edge's carriers at 300 K", "program": "The DFT code and BoltzTraP2 26.3.1"}, "notes": ["A carrier's mass is the harmonic mean over directions.", "The distance to the next band is the least at one k-point, among the states within 0.1 eV of the edge.", "A density-of-states mass is that of one band with both spins which would hold as many carriers.", "The moments are held in their order, which a real crystal may have lost at 300 K. Another order, even of nearly the same energy, can halve or double a heavy mass.", "Values are capped at 50 mₑ. A heavier mass is only rough, and the interpolation's noise can make it far too light.", "Coordinates of k are in the reciprocal axes of the conventional cell.", "The remaining notes are on the crystal's structure and ground state.", "r²SCAN binds monovalent Cu in oxides too weakly against divalent Cu and the metal, by about 0.1 eV for each Cu atom in our test against measurement. So it makes Cu₂O unstable against CuO and Cu, though the real one is stable.", "Without a U, the gap in r²SCAN+rVV10 of a compound with moments on an open d shell can be several times too narrow.", "r²SCAN+rVV10 can choose the wrong magnetic order, or give one to a crystal that really has none."], "caution": "Some of these results are doubtful; see the notes after them.", "structure": {"cell": {"a": 8.072, "b": 9.283, "c": 9.251, "alpha": 68.74, "beta": 72.22, "gamma": 79.79}, "sites": [["Cu", "2i", 0.0819, 0.3415, 0.0488], ["C", "2i", 0.0466, 0.8611, 0.2397], ["C", "2i", 0.0858, 0.1677, 0.6154], ["C", "2i", 0.0835, 0.0166, 0.1532], ["C", "2i", 0.1236, 0.8935, 0.6584], ["C", "2i", 0.1449, 0.7424, 0.178], ["C", "2i", 0.1703, 0.0446, 0.5658], ["C", "2i", 0.2191, 0.0533, 0.0079], ["C", "2i", 0.2768, 0.7775, 0.0402], ["C", "2i", 0.3192, 0.9341, 0.9524], ["C", "2i", 0.3536, 0.3744, 0.2356], ["C", "2i", 0.3811, 0.2435, 0.8026], ["C", "2i", 0.4599, 0.9784, 0.815], ["C", "2i", 0.4915, 0.1326, 0.7415], ["O", "2i", 0.1177, 0.5324, 0.8617], ["O", "2i", 0.184, 0.5876, 0.535], ["N", "2i", 0.0008, 0.8635, 0.7965], ["N", "2i", 0.2486, 0.2049, 0.9324], ["N", "2i", 0.2623, 0.3809, 0.1557], ["H", "2i", 0.1168, 0.2859, 0.5442], ["H", "2i", 0.114, 0.6234, 0.245], ["H", "2i", 0.1565, 0.5499, 0.6527], ["H", "2i", 0.1847, 0.7953, 0.6196], ["H", "2i", 0.2286, 0.5687, 0.849], ["H", "2i", 0.2729, 0.0633, 0.455], ["H", "2i", 0.2731, 0.5142, 0.4986], ["H", "2i", 0.3537, 0.6861, -0.0035], ["H", "2i", 0.4031, 0.3658, 0.7469], ["H", "2i", 0.3994, 0.828, 0.3622], ["H", "2i", 0.4578, 0.1109, 0.2285], ["S", "2i", 0.4825, 0.3604, 0.3465]], "relaxed_in": "r²SCAN+rVV10", "starting_structure": "a measured one from the Crystallography Open Database"}, "values": {"electron_mass_mₑ": "over 50", "electron_masses_by_direction_mₑ": {"at 2° from a": "over 50", "at 16° from c": "over 50", "normal to the ac plane": "over 50"}, "electron_density_of_states_mass_mₑ": 12, "effective_density_of_conduction_states_at_300_K_per_cm3": 1e+21, "conduction_bottom_at": "zone-boundary point k = (0.5, 0, 0)", "distance_to_the_next_conduction_band_of_its_spin_eV": 0.18, "distance_to_the_conduction_bottom_of_the_other_spin_eV": 0.58, "hole_mass_mₑ": 41, "hole_masses_by_direction_mₑ": {"at 22° from [11−1]": 24, "at 9° from [1−10]": 50, "at 12° from c": "over 50"}, "hole_density_of_states_mass_mₑ": 12, "effective_density_of_valence_states_at_300_K_per_cm3": 1.1e+21, "valence_top_at": "zone-boundary point k = (0.5, 0.5, 0)", "distance_to_the_next_valence_band_of_its_spin_eV": 0.03, "distance_to_the_valence_top_of_the_other_spin_eV": 0.02}, "ground_state": {"method": "r²SCAN+rVV10", "program": "dft", "energy_above_hull_meV_per_atom": 207, "magnetic_order": "ferromagnetic", "kind_of_order_is_decided_in_this_method": false}, "notes_on_the_results": {"notes": ["Electrons, whose edge lies at the zone-boundary point k = (0.5, 0, 0): 87 mₑ at 2° from a, 500 at 16° from c and 4400 normal to the ac plane, with a harmonic mean of 220. Their density-of-states mass, that of one band with both spins which would hold as many carriers as all their valleys do, is 11.8 mₑ. At the edge's own wavevector, the next band of its spin lies 0.20 eV higher. Among the states within 0.1 eV of the edge, that vertical distance falls to about 0.18 eV. The other spin's edge lies about 0.58 eV higher.", "Holes, whose edge lies at the zone-boundary point k = (0.5, 0.5, 0): 23.9 mₑ at 22° from [11−1], 49.7 at 9° from [1−10] and 84 at 12° from c, with a harmonic mean of 40.7. Their density-of-states mass, that of one band with both spins which would hold as many carriers as all their valleys do, is 12.1 mₑ. At the edge's own wavevector, the next band of its spin lies 0.27 eV lower. Among the states within 0.1 eV of the edge, that vertical distance falls to about 0.03 eV. The other spin's edge lies about 0.02 eV lower.", "HSE06 puts the conduction bottom at zone-boundary point k = (0, 0.5, 0), so the electrons' masses may differ from these.", "HSE06 puts the valence top at zone-boundary point k = (0.5, 0, 0), so the holes' masses may differ from these.", "The gap of these bands, 1.75 eV, is well under HSE06's, 3.39, but HSE06 can overstate the gaps of such compounds, so either may be the nearer.", "The remaining notes are on the crystal's structure and ground state.", "Its volume ends 6% smaller than in the measured structure from which it began. The calculation leaves out thermal and zero-point expansion.", "The magnetic order is undecided, since the lowest states are too close to rank with confidence."], "on_the_method": {"known_error": "We have no test on magnets or on crystals of molecules or on bands as narrow as its electrons' and holes', whose masses depend strongly on the functional, and whose real carriers often hop as small polarons."}}, "run_times": {"this_property": ["r²SCAN+rVV10 single point with band energies, 5 runs (62 atoms, 64 k-points, spin-polarised): from 83 s (bands at 2 k-points) to 6.6 min (bands at 320 k-points) on 16 vCPUs (Intel Xeon), summing to 20 min.", "BoltzTraP2, band interpolation and Boltzmann transport (62 atoms, 12 bands, 151 irreducible k-points): 4 s on 4 vCPUs (AMD EPYC).", "Together these used 5.4 vCPU-hours."]}}